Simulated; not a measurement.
{"formula": "K2NaFeH6", "space_group": "C2/c", "property": "orbital make-up of the electronic states", "method": {"name": "r²SCAN, with Löwdin's projections of the states", "program": "our DFT code", "known_error": "In our tests on 61 crystals, our DFT code and VASP agreed within 0.05 eV on a centre and 1 point on a share nine times in ten, but another choice of orbitals often changes a share by 10 to 60% of itself, and typically moves a centre by 0.1 eV, or by 0.3 for an early metal's d and 0.7 for a metal's p."}, "notes": ["Our DFT code projects the states on free atoms' orbitals, made orthogonal by Löwdin's method, and our own script averages over energy, so counts and shares are approximate.", "A shell's centre is the mean energy of the middle 80% of its filled states, over all its element's atoms, and its marks are the means around their 10% and 90% points. Its count includes its share of the bonds, so a formally empty shell has one too.", "Energies are from the valence-band top, and states are counted down to −12 eV, or −17 for K 3p. A shell may have gaps between its marks, so its centre is a mean and needn't be a level. Weight in a distant band can pull a mark far out, and the centre too.", "The shares of the highest filled and the lowest empty state are means over any states that are degenerate with them. Those within 0.3 eV can differ, since a flatter band nearby can outweigh that state.", "The rest of the states lies in shells that aren't named, such as most elements' outer s, or in no orbital, as between the atoms. Most metals' empty p shells aren't projected on, so their neighbours' counts and shares take in part of that weight.", "The remaining notes are on the crystal's structure and ground state.", "r²SCAN can choose the wrong magnetic order, or give one to a crystal that really has none."], "caution": "The crystal's structure or ground state is in some doubt; see the notes after the results.", "values": {"filled_shells": {"K 3p": {"electrons_per_atom": 6.0, "centre_eV": -13.83, "lower_mark_eV": -14.0, "upper_mark_eV": -13.7}, "Fe 3d": {"electrons_per_atom": 6.8, "centre_eV": -1.45, "lower_mark_eV": -3.5, "upper_mark_eV": 0.0}, "H 1s": {"electrons_per_atom": 1.4, "centre_eV": -3.1, "lower_mark_eV": -5.3, "upper_mark_eV": -2.4}}, "shares_within_0.3_eV_of_the_valence_band_top_percent": {"Fe 3d": 94, "H 1s": 2, "the rest": 3}, "shares_within_0.3_eV_of_the_conduction_band_bottom_percent": {"Fe 3d": 88, "H 1s": 2, "the rest": 10}, "shares_of_the_highest_filled_state_percent": {"Fe 3d": 95, "H 1s": 2, "the rest": 2}, "shares_of_the_lowest_empty_state_percent": {"Fe 3d": 48, "H 1s": 13, "the rest": 39}}, "structure": {"cell": {"a": 7.915, "b": 7.913, "c": 7.914, "beta": 90.37}, "sites": [["K", "4e", 0, 0.0006, 0.25], ["K", "4e", 0, 0.5005, 0.25], ["Na", "4c", 0.25, 0.25, 0], ["Fe", "4d", 0.25, 0.25, 0.5], ["H", "8f", 0.0453, 0.2541, 0.504], ["H", "8f", 0.2457, 0.2447, 0.7046], ["H", "8f", 0.2459, 0.4547, 0.4955]], "relaxed_in": "r²SCAN", "starting_structure": "a calculated one from the Open Quantum Materials Database"}, "ground_state": {"method": "r²SCAN", "program": "our DFT code", "energy_above_hull_meV_per_atom": 0, "magnetic_order": "antiferromagnetic"}, "notes_on_the_results": {"notes": ["The highest energy at which K 3p holds most of the states is −13.59 eV, and the next band begins 7.05 eV above that.", "The remaining notes are on the crystal's structure and ground state.", "The crystal's structure is within 0.1 Å of space group Fm-3m.", "Without a U, the gap in r²SCAN of a compound with moments on an open d shell can be several times too narrow."]}, "run_times": {"this_property": ["Our DFT code, r²SCAN single point with density of states (40 atoms, 4×4×4 k-mesh, 7×7×7 k-mesh for the density of states, spin-polarised): 2.4 min on 16 vCPUs (Intel Xeon)."]}}